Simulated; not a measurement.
{"formula": "KTl", "space_group": "Cmce", "property": "orbital make-up of the electronic states", "method": {"name": "r²SCAN, with Löwdin's projections of the states", "program": "our DFT code", "known_error": "In our tests on 61 crystals, our DFT code and VASP agreed within 0.05 eV on a centre and 1 point on a share nine times in ten, but another choice of orbitals often changes a share by 10 to 60% of itself, and typically moves a centre by 0.1 eV, or by 0.3 for an early metal's d and 0.7 for a metal's p."}, "notes": ["Our DFT code projects the states on free atoms' orbitals, made orthogonal by Löwdin's method, and our own script averages over energy, so counts and shares are approximate.", "A shell's centre is the mean energy of the middle 80% of its filled states, over all its element's atoms, and its marks are the means around their 10% and 90% points. Its count includes its share of the bonds, so a formally empty shell has one too.", "Energies are from the valence-band top, and states are counted down to −17 eV. A shell may have gaps between its marks, so its centre is a mean and needn't be a level. Weight in a distant band can pull a mark far out, and the centre too.", "The shares of the highest filled and the lowest empty state are means over any states that are degenerate with them. Those within 0.3 eV can differ, since a flatter band nearby can outweigh that state.", "The rest of the states lies in shells that aren't named, such as most elements' outer s, or in no orbital, as between the atoms. Most metals' empty p shells aren't projected on, so their neighbours' counts and shares take in part of that weight.", "These states are calculated without spin–orbit coupling, which would split Tl 6p."], "caution": "The crystal's structure or ground state is in some doubt; see the notes after the results.", "structure": {"cell": {"a": 15.641, "b": 15.349, "c": 8.014}, "sites": [["K", "8d", 0.1806, 0, 0], ["K", "8e", 0.25, 0.2243, 0.25], ["K", "8f", 0, 0.1993, 0.9259], ["Tl", "8f", 0, 0.0366, 0.28], ["Tl", "16g", 0.1133, 0.107, 0.5623]], "relaxed_in": "r²SCAN", "starting_structure": "a calculated one from the Materials Project"}, "values": {"filled_shells": {"K 3p": {"electrons_per_atom": 6.0, "centre_eV": -15.64, "lower_mark_eV": -15.8, "upper_mark_eV": -15.5}, "Tl 6s": {"electrons_per_atom": 1.5, "centre_eV": -5.8, "lower_mark_eV": -8.5, "upper_mark_eV": -3.5}, "Tl 6p": {"electrons_per_atom": 2.1, "centre_eV": -1.44, "lower_mark_eV": -6.8, "upper_mark_eV": -0.2}}, "shares_within_0.3_eV_of_the_valence_band_top_percent": {"Tl 6p": 87, "Tl 6s": 6, "the rest": 7}, "shares_within_0.3_eV_of_the_conduction_band_bottom_percent": {"Tl 6p": 58, "Tl 6s": 14, "the rest": 28}, "shares_of_the_highest_filled_state_percent": {"Tl 6p": 88, "Tl 6s": 7, "the rest": 5}, "shares_of_the_lowest_empty_state_percent": {"Tl 6p": 62, "Tl 6s": 10, "the rest": 27}}, "ground_state": {"method": "r²SCAN", "program": "our DFT code", "energy_above_hull_meV_per_atom": 0, "magnetic_order": "none"}, "notes_on_the_results": {"notes": ["The highest energy at which K 3p holds most of the states is −15.41 eV, and the next band begins 3.35 eV above that.", "The remaining notes are on the crystal's structure and ground state.", "The ground state's band edges weren't searched for again with spin–orbit coupling, so its gap with that may be too wide.", "In r²SCAN, a gap as narrow as this crystal's is often half the real one, or less."]}, "run_times": {"this_property": ["Our DFT code, r²SCAN single point with density of states (24 atoms, 36 k-points, 175-point k-mesh for the density of states): 77 s on 16 vCPUs (AMD EPYC)."]}}